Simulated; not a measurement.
{"series": "GaN with 20 Sc on cation sites, in a cell of 48 formula units, stress-free", "what_changes": "the dopants' arrangement", "about": "These values are gathered from the members' own records, and the series may have further members that aren't given here. A pair of members is compared in the methods that have both. The methods disagree on it if two put it in opposite orders, each by more than any stated margin, and it's otherwise too close to tell if one is within that margin. Signs are counted likewise. A percentage is null where the mean size is within the margin. Agreement between methods doesn't show that they're right.", "quantities": [{"quantity": "the rock salt phase's energy over the wurtzite phase's, in meV per formula unit", "methods_and_checks": ["DFT, from structures that the learned potential PET-MAD proposed. Each semilocal functional has its own relaxations, and any other method is a single point on those of r²SCAN+rVV10. Rock salt's cations are always quasi-random. The nearest checks against measurements follow, for r²SCAN+rVV10. The dopant's share past which rock salt is lower than wurtzite, against where it first appears in films: 33% off on 4 values (mark 25%). This missed our marks. It's 49% against 35 to 40% in AlScN, 37% against 58% in ZnMgO, and 19% against 30% in AlCrN."], "members": [{"member": "in quasi-random arrangement 1", "r²SCAN+rVV10": 235.5, "r²SCAN": 292.0, "PBEsol": 217.3, "LDA": 201.4, "HSE06": 296.6}, {"member": "in quasi-random arrangement 2", "r²SCAN+rVV10": 237.3, "r²SCAN": 293.7, "PBEsol": 219.6, "LDA": 203.7, "HSE06": 298.2}, {"member": "in quasi-random arrangement 3", "r²SCAN+rVV10": 241.8, "r²SCAN": 297.8, "PBEsol": 223.7, "LDA": 208.7, "HSE06": 301.8}, {"member": "in quasi-random arrangement 4", "r²SCAN+rVV10": 243.5, "r²SCAN": 299.6, "PBEsol": 223.7, "LDA": 208.2, "HSE06": 303.6}, {"member": "filling adjacent basal planes in turn", "r²SCAN+rVV10": 207.5, "r²SCAN": 265.3, "PBEsol": 198.9, "LDA": 181.7, "HSE06": 270.5}, {"member": "confined to every second basal plane", "r²SCAN+rVV10": 192.6, "r²SCAN": 250.6, "PBEsol": 179.4, "LDA": 160.5, "HSE06": 257.0}, {"member": "filling whole columns along c", "r²SCAN+rVV10": 258.8, "r²SCAN": 315.0, "PBEsol": 237.4, "LDA": 222.7, "HSE06": 318.8}], "agreement": {"margin": 2.0, "all methods": {"on_each_member's_sign": {"agree": 7, "disagree": 0}, "on_each_pair's_order": {"agree": 19, "disagree": 0, "too_close_to_tell": 2}}, "r²SCAN against r²SCAN+rVV10": {"on_each_member's_sign": {"agree": 7, "disagree": 0}, "on_each_pair's_order": {"agree": 19, "disagree": 0, "too_close_to_tell": 2}, "mean_difference": 56.7, "mean_absolute_difference_as_percent_of_the_mean_size": 24.6, "mean_absolute_difference_in_changes_between_members_as_percent_of_their_mean_size": 3.5}, "PBEsol against r²SCAN+rVV10": {"on_each_member's_sign": {"agree": 7, "disagree": 0}, "on_each_pair's_order": {"agree": 19, "disagree": 0, "too_close_to_tell": 2}, "mean_difference": -16.7, "mean_absolute_difference_as_percent_of_the_mean_size": 7.2, "mean_absolute_difference_in_changes_between_members_as_percent_of_their_mean_size": 18.8}, "LDA against r²SCAN+rVV10": {"on_each_member's_sign": {"agree": 7, "disagree": 0}, "on_each_pair's_order": {"agree": 19, "disagree": 0, "too_close_to_tell": 2}, "mean_difference": -32.9, "mean_absolute_difference_as_percent_of_the_mean_size": 14.2, "mean_absolute_difference_in_changes_between_members_as_percent_of_their_mean_size": 13.8}, "HSE06 against r²SCAN+rVV10": {"on_each_member's_sign": {"agree": 7, "disagree": 0}, "on_each_pair's_order": {"agree": 19, "disagree": 0, "too_close_to_tell": 2}, "mean_difference": 61.4, "mean_absolute_difference_as_percent_of_the_mean_size": 26.6, "mean_absolute_difference_in_changes_between_members_as_percent_of_their_mean_size": 7.3}}}, {"quantity": "the wurtzite phase's gap, in eV", "methods_and_checks": ["DFT, from structures that the learned potential PET-MAD proposed. Each semilocal functional has its own relaxations, and any other method is a single point on those of r²SCAN+rVV10. The gap counts a defect's level. The nearest checks against measurements follow. The HSE06 gap, against AlScN, AlBN, AlYN and ZnMgO films: 12% off on 13 values (mark 10%); the changes are 39% off; 7 of 8 go the right way. This missed our marks."], "members": [{"member": "in quasi-random arrangement 1", "r²SCAN+rVV10": 3.02, "r²SCAN": 3.04, "PBEsol": 2.58, "LDA": 2.76, "HSE06": 3.82}, {"member": "in quasi-random arrangement 2", "r²SCAN+rVV10": 2.99, "r²SCAN": 3.01, "PBEsol": 2.55, "LDA": 2.73, "HSE06": 3.79}, {"member": "in quasi-random arrangement 3", "r²SCAN+rVV10": 2.83, "r²SCAN": 2.86, "PBEsol": 2.41, "LDA": 2.57, "HSE06": 3.63}, {"member": "in quasi-random arrangement 4", "r²SCAN+rVV10": 3.08, "r²SCAN": 3.1, "PBEsol": 2.64, "LDA": 2.82, "HSE06": 3.87}, {"member": "filling adjacent basal planes in turn", "r²SCAN+rVV10": 2.86, "r²SCAN": 2.85, "PBEsol": 2.42, "LDA": 2.63, "HSE06": 3.65}, {"member": "confined to every second basal plane", "r²SCAN+rVV10": 2.7, "r²SCAN": 2.71, "PBEsol": 2.24, "LDA": 2.42, "HSE06": 3.55}, {"member": "filling whole columns along c", "r²SCAN+rVV10": 3.14, "r²SCAN": 3.15, "PBEsol": 2.7, "LDA": 2.87, "HSE06": 3.94}], "agreement": {"margin": 0.03, "all methods": {"on_each_member's_sign": {"agree": 7, "disagree": 0}, "on_each_pair's_order": {"agree": 19, "disagree": 0, "too_close_to_tell": 2}}, "r²SCAN against r²SCAN+rVV10": {"on_each_member's_sign": {"agree": 7, "disagree": 0}, "on_each_pair's_order": {"agree": 19, "disagree": 0, "too_close_to_tell": 2}, "mean_difference": 0.0143, "mean_absolute_difference_as_percent_of_the_mean_size": 0.6, "mean_absolute_difference_in_changes_between_members_as_percent_of_their_mean_size": 7.6}, "PBEsol against r²SCAN+rVV10": {"on_each_member's_sign": {"agree": 7, "disagree": 0}, "on_each_pair's_order": {"agree": 19, "disagree": 0, "too_close_to_tell": 2}, "mean_difference": -0.44, "mean_absolute_difference_as_percent_of_the_mean_size": 14.9, "mean_absolute_difference_in_changes_between_members_as_percent_of_their_mean_size": 6.1}, "LDA against r²SCAN+rVV10": {"on_each_member's_sign": {"agree": 7, "disagree": 0}, "on_each_pair's_order": {"agree": 19, "disagree": 0, "too_close_to_tell": 2}, "mean_difference": -0.26, "mean_absolute_difference_as_percent_of_the_mean_size": 8.8, "mean_absolute_difference_in_changes_between_members_as_percent_of_their_mean_size": 8.6}, "HSE06 against r²SCAN+rVV10": {"on_each_member's_sign": {"agree": 7, "disagree": 0}, "on_each_pair's_order": {"agree": 19, "disagree": 0, "too_close_to_tell": 2}, "mean_difference": 0.804, "mean_absolute_difference_as_percent_of_the_mean_size": 27.3, "mean_absolute_difference_in_changes_between_members_as_percent_of_their_mean_size": 10.1}}}, {"quantity": "the barrier to uniform reversal by the layered hexagonal structure, in meV per formula unit", "methods_and_checks": ["DFT, from structures that the learned potential PET-MAD proposed. Each semilocal functional has its own relaxations, and any other method is a single point on those of r²SCAN+rVV10. A barrier is its top over the starting state, so it leaves out the larger climb from any lower structure on the way. Barriers have no measured values. The nearest checks against measurements follow, for r²SCAN+rVV10. The steepest slope of a uniform reversal's energy against its polarisation, in stress-free cells, against alloy films' coercive fields: 4.0 times as large on 9 values (mark 50%). This missed our marks. In clamped AlScN it's 6 times. Films switch by nuclei and moving walls. That slope's relative changes, against those of coercive fields: the changes are 39% off; 12 of 14 go the right way. This met our marks."], "members": [{"member": "in quasi-random arrangement 1", "r²SCAN+rVV10": 135.2, "r²SCAN": 147.7, "PBEsol": 119.0, "LDA": 114.3, "HSE06": 145.5}, {"member": "in quasi-random arrangement 2", "r²SCAN+rVV10": 137.2, "r²SCAN": 149.2, "PBEsol": 120.7, "LDA": 116.8, "HSE06": 146.7}, {"member": "in quasi-random arrangement 3", "r²SCAN+rVV10": 136.2, "r²SCAN": 148.0, "PBEsol": 119.7, "LDA": 115.8, "HSE06": 145.7}, {"member": "in quasi-random arrangement 4", "r²SCAN+rVV10": 135.8, "r²SCAN": 147.5, "PBEsol": 118.8, "LDA": 114.6, "HSE06": 144.8}, {"member": "filling adjacent basal planes in turn", "r²SCAN+rVV10": 151.2, "r²SCAN": 164.1, "PBEsol": 138.5, "LDA": 135.7, "HSE06": 162.5}, {"member": "confined to every second basal plane", "r²SCAN+rVV10": 152.5, "r²SCAN": 166.5, "PBEsol": 137.4, "LDA": 133.3, "HSE06": 160.3}, {"member": "filling whole columns along c", "r²SCAN+rVV10": 146.0, "r²SCAN": 158.4, "PBEsol": 127.7, "LDA": 124.1, "HSE06": 155.6}], "agreement": {"margin": 2.0, "all methods": {"on_each_member's_sign": {"agree": 7, "disagree": 0}, "on_each_pair's_order": {"agree": 14, "disagree": 1, "too_close_to_tell": 6}}, "r²SCAN against r²SCAN+rVV10": {"on_each_member's_sign": {"agree": 7, "disagree": 0}, "on_each_pair's_order": {"agree": 14, "disagree": 0, "too_close_to_tell": 7}, "mean_difference": 12.5, "mean_absolute_difference_as_percent_of_the_mean_size": 8.8, "mean_absolute_difference_in_changes_between_members_as_percent_of_their_mean_size": 10.4}, "PBEsol against r²SCAN+rVV10": {"on_each_member's_sign": {"agree": 7, "disagree": 0}, "on_each_pair's_order": {"agree": 14, "disagree": 0, "too_close_to_tell": 7}, "mean_difference": -16.0, "mean_absolute_difference_as_percent_of_the_mean_size": 11.3, "mean_absolute_difference_in_changes_between_members_as_percent_of_their_mean_size": 22.6}, "LDA against r²SCAN+rVV10": {"on_each_member's_sign": {"agree": 7, "disagree": 0}, "on_each_pair's_order": {"agree": 14, "disagree": 0, "too_close_to_tell": 7}, "mean_difference": -19.9, "mean_absolute_difference_as_percent_of_the_mean_size": 14.0, "mean_absolute_difference_in_changes_between_members_as_percent_of_their_mean_size": 25.6}, "HSE06 against r²SCAN+rVV10": {"on_each_member's_sign": {"agree": 7, "disagree": 0}, "on_each_pair's_order": {"agree": 14, "disagree": 0, "too_close_to_tell": 7}, "mean_difference": 9.57, "mean_absolute_difference_as_percent_of_the_mean_size": 6.7, "mean_absolute_difference_in_changes_between_members_as_percent_of_their_mean_size": 14.3}}}, {"quantity": "the barrier on the lowest free path found, in meV per formula unit", "methods_and_checks": ["DFT, from structures that the learned potential PET-MAD proposed. Each semilocal functional has its own relaxations, and any other method is a single point on those of r²SCAN+rVV10. A barrier is its top over the starting state, so it leaves out the larger climb from any lower structure on the way. On a free path the rows of atoms needn't reverse in step, so its barrier depends on the cell's size. The main method is r²SCAN+rVV10. The other methods have only the saddle that is highest in the main one. Barriers have no measured values. The nearest checks against measurements follow, for r²SCAN+rVV10. The steepest slope of a uniform reversal's energy against its polarisation, in stress-free cells, against alloy films' coercive fields: 4.0 times as large on 9 values (mark 50%). This missed our marks. In clamped AlScN it's 6 times. Films switch by nuclei and moving walls. That slope's relative changes, against those of coercive fields: the changes are 39% off; 12 of 14 go the right way. This met our marks."], "members": [{"member": "in quasi-random arrangement 1", "note": "Its own record lists a doubt. ", "r²SCAN+rVV10": 73.9, "r²SCAN": 72.4, "PBEsol": 69.7, "LDA": 71.6, "HSE06": 71.9}, {"member": "in quasi-random arrangement 2", "r²SCAN+rVV10": 72.4, "r²SCAN": 70.2, "PBEsol": 67.2, "LDA": 70.0, "HSE06": 69.3}, {"member": "in quasi-random arrangement 3", "r²SCAN+rVV10": 75.9, "r²SCAN": 71.9, "PBEsol": 71.1, "LDA": 75.9, "HSE06": 70.0}, {"member": "in quasi-random arrangement 4", "r²SCAN+rVV10": 67.8, "r²SCAN": 66.8, "PBEsol": 63.7, "LDA": 64.6, "HSE06": 66.0}, {"member": "filling adjacent basal planes in turn", "r²SCAN+rVV10": 72.8, "r²SCAN": 68.0, "PBEsol": 67.0, "LDA": 71.7, "HSE06": 64.8}, {"member": "confined to every second basal plane", "r²SCAN+rVV10": 76.0, "r²SCAN": 71.3, "PBEsol": 69.1, "LDA": 73.5, "HSE06": 68.4}, {"member": "filling whole columns along c", "r²SCAN+rVV10": 82.4, "r²SCAN": 80.6, "PBEsol": 77.8, "LDA": 80.9, "HSE06": 79.4}], "agreement": {"margin": 2.0, "all methods": {"on_each_member's_sign": {"agree": 7, "disagree": 0}, "on_each_pair's_order": {"agree": 11, "disagree": 1, "too_close_to_tell": 9}}, "r²SCAN against r²SCAN+rVV10": {"on_each_member's_sign": {"agree": 7, "disagree": 0}, "on_each_pair's_order": {"agree": 12, "disagree": 0, "too_close_to_tell": 9}, "mean_difference": -2.86, "mean_absolute_difference_as_percent_of_the_mean_size": 3.8, "mean_absolute_difference_in_changes_between_members_as_percent_of_their_mean_size": 37.0}, "PBEsol against r²SCAN+rVV10": {"on_each_member's_sign": {"agree": 7, "disagree": 0}, "on_each_pair's_order": {"agree": 14, "disagree": 0, "too_close_to_tell": 7}, "mean_difference": -5.09, "mean_absolute_difference_as_percent_of_the_mean_size": 6.8, "mean_absolute_difference_in_changes_between_members_as_percent_of_their_mean_size": 22.6}, "LDA against r²SCAN+rVV10": {"on_each_member's_sign": {"agree": 7, "disagree": 0}, "on_each_pair's_order": {"agree": 14, "disagree": 0, "too_close_to_tell": 7}, "mean_difference": -1.86, "mean_absolute_difference_as_percent_of_the_mean_size": 2.5, "mean_absolute_difference_in_changes_between_members_as_percent_of_their_mean_size": 24.6}, "HSE06 against r²SCAN+rVV10": {"on_each_member's_sign": {"agree": 7, "disagree": 0}, "on_each_pair's_order": {"agree": 12, "disagree": 1, "too_close_to_tell": 8}, "mean_difference": -4.49, "mean_absolute_difference_as_percent_of_the_mean_size": 6.0, "mean_absolute_difference_in_changes_between_members_as_percent_of_their_mean_size": 60.4}}}, {"quantity": "the polarisation that reverses by the layered hexagonal structure, in μC/cm²", "methods_and_checks": ["DFT, from structures that the learned potential PET-MAD proposed. Each semilocal functional has its own relaxations, and any other method is a single point on those of r²SCAN+rVV10. The nearest checks against measurements follow, for r²SCAN+rVV10. The polarisation, against the remanent one of AlScN, AlBN, AlYN, AlGdN, GaScN and ZnMgO films: 7% off on 15 values (mark 10%); the changes are 37% off; 6 of 6 go the right way. This met our marks."], "members": [{"member": "in quasi-random arrangement 1", "r²SCAN+rVV10": 111.4, "r²SCAN": 111.9, "PBEsol": 111.7, "LDA": 112.9}, {"member": "in quasi-random arrangement 2", "r²SCAN+rVV10": 109.8, "r²SCAN": 110.5, "PBEsol": 110.1, "LDA": 111.0}, {"member": "in quasi-random arrangement 3", "r²SCAN+rVV10": 109.4, "r²SCAN": 110.2, "PBEsol": 109.7, "LDA": 110.4}, {"member": "in quasi-random arrangement 4", "r²SCAN+rVV10": 108.5, "r²SCAN": 109.4, "PBEsol": 108.8, "LDA": 109.5}, {"member": "filling adjacent basal planes in turn", "r²SCAN+rVV10": 117.7, "r²SCAN": 117.5, "PBEsol": 117.6, "LDA": 119.9}, {"member": "confined to every second basal plane", "r²SCAN+rVV10": 113.4, "r²SCAN": 113.5, "PBEsol": 113.3, "LDA": 115.1}, {"member": "filling whole columns along c", "r²SCAN+rVV10": 110.2, "r²SCAN": 110.6, "PBEsol": 110.6, "LDA": 112.0}], "agreement": {"margin": 0.3, "all methods": {"on_each_member's_sign": {"agree": 7, "disagree": 0}, "on_each_pair's_order": {"agree": 19, "disagree": 0, "too_close_to_tell": 2}}, "r²SCAN against r²SCAN+rVV10": {"on_each_member's_sign": {"agree": 7, "disagree": 0}, "on_each_pair's_order": {"agree": 19, "disagree": 0, "too_close_to_tell": 2}, "mean_difference": 0.457, "mean_absolute_difference_as_percent_of_the_mean_size": 0.5, "mean_absolute_difference_in_changes_between_members_as_percent_of_their_mean_size": 13.4}, "PBEsol against r²SCAN+rVV10": {"on_each_member's_sign": {"agree": 7, "disagree": 0}, "on_each_pair's_order": {"agree": 21, "disagree": 0}, "mean_difference": 0.2, "mean_absolute_difference_as_percent_of_the_mean_size": 0.2, "mean_absolute_difference_in_changes_between_members_as_percent_of_their_mean_size": 6.2}, "LDA against r²SCAN+rVV10": {"on_each_member's_sign": {"agree": 7, "disagree": 0}, "on_each_pair's_order": {"agree": 21, "disagree": 0}, "mean_difference": 1.49, "mean_absolute_difference_as_percent_of_the_mean_size": 1.3, "mean_absolute_difference_in_changes_between_members_as_percent_of_their_mean_size": 15.3}}}]}